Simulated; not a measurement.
{"series": "Atoms on a site of B, beside Cl on a site of N, in monolayer h-BN", "what_changes": "what is put in", "about": "These values are gathered from the members' own records, and the series may have further members that aren't given here. A pair of members is compared in the methods that have both. The methods disagree on it if two put it in opposite orders, each by more than any stated margin, and it's otherwise too close to tell if one is within that margin. Signs are counted likewise. A percentage is null where the mean size is within the margin. Agreement between methods doesn't show that they're right.", "quantities": [{"quantity": "the neutral defect's formation energy, with every element from its own phase, in eV", "methods_and_checks": ["Plane-wave DFT, of single defects or pairs in free-standing monolayers, in cells of 72 to 252 sites at Γ, with no spin–orbit coupling. Each charge's lowest shape and spin was searched for, and charged cells are corrected to a lone defect. HSE06, r²SCAN+rVV10 and rev-vdW-DF2 are relaxed on their own lattices. The screened hybrid, whose exact exchange follows the sheet's screening, is a single point on HSE06's structure. X_Y is X on a site of Y, v a vacancy, ad an adatom and i an interstitial. The levels missed their lab check, by about 15% of the gap against 12 that were measured on substrates, and ordered those no better than chance. HSE06's type of doping was right in 24 of 26 cases. No formation energy was checked against a measurement."], "members": [{"member": "C_B–Cl_N", "note": "The defect bends or strains the whole cell, so its energies depend on the cell's size, and a substrate would change them.", "HSE06": 8.27, "r²SCAN+rVV10": 8.09, "rev-vdW-DF2": 7.85}, {"member": "O_B–Cl_N", "note": "At the charge 0 the same atoms were 2.8 eV lower as another defect, in HSE06, which isn't counted. The defect bends or strains the whole cell, so its energies depend on the cell's size, and a substrate would change them.", "HSE06": 7.48, "r²SCAN+rVV10": 7.08, "rev-vdW-DF2": 6.92}, {"member": "Sn_B–Cl_N", "note": "The defect bends or strains the whole cell, so its energies depend on the cell's size, and a substrate would change them.", "HSE06": 7.06, "r²SCAN+rVV10": 6.71, "rev-vdW-DF2": 6.55}], "agreement": {"margin": 0.1, "all methods": {"on_each_member's_sign": {"agree": 3, "disagree": 0}, "on_each_pair's_order": {"agree": 3, "disagree": 0}}, "r²SCAN+rVV10 against HSE06": {"on_each_member's_sign": {"agree": 3, "disagree": 0}, "on_each_pair's_order": {"agree": 3, "disagree": 0}, "mean_difference": -0.31, "mean_absolute_difference_as_percent_of_the_mean_size": 4.1, "mean_absolute_difference_in_changes_between_members_as_percent_of_their_mean_size": 18.2}, "rev-vdW-DF2 against HSE06": {"on_each_member's_sign": {"agree": 3, "disagree": 0}, "on_each_pair's_order": {"agree": 3, "disagree": 0}, "mean_difference": -0.497, "mean_absolute_difference_as_percent_of_the_mean_size": 6.5, "mean_absolute_difference_in_changes_between_members_as_percent_of_their_mean_size": 11.6}}}, {"quantity": "the (+1/0) level, in eV above the middle of each method's own gap", "methods_and_checks": ["Plane-wave DFT, of single defects or pairs in free-standing monolayers, in cells of 72 to 252 sites at Γ, with no spin–orbit coupling. Each charge's lowest shape and spin was searched for, and charged cells are corrected to a lone defect. HSE06, r²SCAN+rVV10 and rev-vdW-DF2 are relaxed on their own lattices. The screened hybrid, whose exact exchange follows the sheet's screening, is a single point on HSE06's structure. X_Y is X on a site of Y, v a vacancy, ad an adatom and i an interstitial. The levels missed their lab check, by about 15% of the gap against 12 that were measured on substrates, and ordered those no better than chance. HSE06's type of doping was right in 24 of 26 cases. No formation energy was checked against a measurement."], "members": [{"member": "C_B–Cl_N", "note": "HSE06's gap is 5.67 eV.", "HSE06": -0.6, "screened hybrid": -0.44, "r²SCAN+rVV10": -0.89, "rev-vdW-DF2": -0.65}, {"member": "O_B–Cl_N", "note": "HSE06's gap is 5.67 eV. At the charge 0 the same atoms were 2.8 eV lower as another defect, in HSE06, which isn't counted.", "HSE06": -1.45, "screened hybrid": -1.36, "r²SCAN+rVV10": -1.86, "rev-vdW-DF2": -1.47}, {"member": "Sn_B–Cl_N", "note": "HSE06's gap is 5.67 eV.", "HSE06": -1.59, "screened hybrid": -1.43, "r²SCAN+rVV10": -1.91, "rev-vdW-DF2": -1.56}], "agreement": {"margin": 0.1, "all methods": {"on_each_member's_sign": {"agree": 3, "disagree": 0}, "on_each_pair's_order": {"agree": 2, "disagree": 0, "too_close_to_tell": 1}}, "screened hybrid against HSE06": {"on_each_member's_sign": {"agree": 3, "disagree": 0}, "on_each_pair's_order": {"agree": 2, "disagree": 0, "too_close_to_tell": 1}, "mean_difference": 0.137, "mean_absolute_difference_as_percent_of_the_mean_size": 11.3, "mean_absolute_difference_in_changes_between_members_as_percent_of_their_mean_size": 7.1}, "r²SCAN+rVV10 against HSE06": {"on_each_member's_sign": {"agree": 3, "disagree": 0}, "on_each_pair's_order": {"agree": 2, "disagree": 0, "too_close_to_tell": 1}, "mean_difference": -0.34, "mean_absolute_difference_as_percent_of_the_mean_size": 28.0, "mean_absolute_difference_in_changes_between_members_as_percent_of_their_mean_size": 12.1}, "rev-vdW-DF2 against HSE06": {"on_each_member's_sign": {"agree": 3, "disagree": 0}, "on_each_pair's_order": {"agree": 2, "disagree": 0, "too_close_to_tell": 1}, "mean_difference": -0.0133, "mean_absolute_difference_as_percent_of_the_mean_size": 2.7, "mean_absolute_difference_in_changes_between_members_as_percent_of_their_mean_size": 8.1}}}, {"quantity": "the (0/-1) level, in eV above the middle of each method's own gap", "methods_and_checks": ["Plane-wave DFT, of single defects or pairs in free-standing monolayers, in cells of 72 to 252 sites at Γ, with no spin–orbit coupling. Each charge's lowest shape and spin was searched for, and charged cells are corrected to a lone defect. HSE06, r²SCAN+rVV10 and rev-vdW-DF2 are relaxed on their own lattices. The screened hybrid, whose exact exchange follows the sheet's screening, is a single point on HSE06's structure. X_Y is X on a site of Y, v a vacancy, ad an adatom and i an interstitial. The levels missed their lab check, by about 15% of the gap against 12 that were measured on substrates, and ordered those no better than chance. HSE06's type of doping was right in 24 of 26 cases. No formation energy was checked against a measurement."], "members": [{"member": "C_B–Cl_N", "note": "HSE06's gap is 5.67 eV.", "HSE06": 1.97, "screened hybrid": 2.31, "r²SCAN+rVV10": 1.7, "rev-vdW-DF2": 1.63}, {"member": "O_B–Cl_N", "note": "HSE06's gap is 5.67 eV. At the charge 0 the same atoms were 2.8 eV lower as another defect, in HSE06, which isn't counted.", "HSE06": 0.47, "screened hybrid": 0.76, "r²SCAN+rVV10": 0.2, "rev-vdW-DF2": 0.19}, {"member": "Sn_B–Cl_N", "note": "HSE06's gap is 5.67 eV.", "HSE06": 0.74, "screened hybrid": 1.02, "r²SCAN+rVV10": 0.45, "rev-vdW-DF2": 0.49}], "agreement": {"margin": 0.1, "all methods": {"on_each_member's_sign": {"agree": 3, "disagree": 0}, "on_each_pair's_order": {"agree": 3, "disagree": 0}}, "screened hybrid against HSE06": {"on_each_member's_sign": {"agree": 3, "disagree": 0}, "on_each_pair's_order": {"agree": 3, "disagree": 0}, "mean_difference": 0.303, "mean_absolute_difference_as_percent_of_the_mean_size": 28.6, "mean_absolute_difference_in_changes_between_members_as_percent_of_their_mean_size": 4.0}, "r²SCAN+rVV10 against HSE06": {"on_each_member's_sign": {"agree": 3, "disagree": 0}, "on_each_pair's_order": {"agree": 3, "disagree": 0}, "mean_difference": -0.277, "mean_absolute_difference_as_percent_of_the_mean_size": 26.1, "mean_absolute_difference_in_changes_between_members_as_percent_of_their_mean_size": 1.3}, "rev-vdW-DF2 against HSE06": {"on_each_member's_sign": {"agree": 3, "disagree": 0}, "on_each_pair's_order": {"agree": 3, "disagree": 0}, "mean_difference": -0.29, "mean_absolute_difference_as_percent_of_the_mean_size": 27.4, "mean_absolute_difference_in_changes_between_members_as_percent_of_their_mean_size": 6.0}}}]}